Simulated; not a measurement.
{"formula": "Gd2MgIrO6", "space_group": "P2_1/c", "property": "Mössbauer parameters", "of": {"nucleus": "193Ir"}, "method": {"name": "r²SCAN", "program": "dft", "known_error": "These runs use the DFT code's usual PAW data, as the ground state did."}, "notes": ["The hyperfine field rests on the calculated magnetic order, leaves out its orbital and dipolar parts, which can be as large, and isn't given as a value. It has hardly been tested at this nucleus, and may be several times off.", "Spin–orbit coupling is left out, which can move the gradients at and beside Gd and Ir. In our tests it moved some heavy elements' by next to nothing, and Bi's in Bi₂Se₃ by over half.", "The gradients are those of the magnetic state, whose order, uneven filling of the orbitals or slight distortion can give a site a gradient or an asymmetry that the structure's symmetry forbids.", "The gradient at Ir depends on how its open d shell is filled, which spin–orbit coupling, left out here, can change. In our tests on four salts of Fe with nearly degenerate d orbitals, the splittings were mostly 1.6 to 3 times too large.", "The remaining notes are on the crystal's structure and ground state.", "The magnetic orders were compared without spin–orbit coupling, which is strong on Ir, and can change which is lowest.", "r²SCAN can choose the wrong magnetic order, or give one to a crystal that really has none."], "caution": "The crystal's structure or ground state is in some doubt; see the notes after the results.", "values": {"sites": {"Ir": {"isomer_shift_mm_per_s": -1.03, "quadrupole_splitting_mm_per_s": -4.42, "Vzz_1e21_V_per_m2": -28.5, "asymmetry": 0.2, "Vzz_axis": "towards a neighbouring O", "contact_hyperfine_field_T": null}}}, "structure": {"cell": {"a": 5.354, "b": 5.706, "c": 9.354, "beta": 125.04}, "sites": [["Gd", "4e", 0.2704, 0.0707, 0.7475], ["Mg", "2a", 0, 0, 0], ["Ir", "2d", 0.5, 0, 0.5], ["O", "4e", 0.1426, 0.0354, 0.2529], ["O", "4e", 0.2466, 0.6988, 0.0569], ["O", "4e", 0.3719, 0.2024, 0.0562]], "relaxed_in": "r²SCAN", "starting_structure": "a calculated one from the Materials Project"}, "ground_state": {"method": "r²SCAN", "program": "dft", "energy_above_hull_meV_per_atom": 13, "magnetic_order": "ferrimagnetic", "kind_of_order_is_decided_in_this_method": false}, "notes_on_the_results": {"notes": ["The parameters are for atoms at rest. Velocities are for the γ ray of 73 keV. The splitting has the sign of eQVzz, for the ground level's tabulated quadrupole moment Q of +751 mb (Stone, IAEA, INDC(NDS)-0833, 2021).", "At Ir the calculation gives a contact hyperfine field of +33.4 T, counted as positive along the crystal's net spin moment.", "By Löwdin's projections in the DFT code, Ir's d orbitals hold 7.03 electrons, and dxy + dx²−y² − (dxz + dyz)/2 − dz² is −0.51, with z along the axis of Vzz. These counts move charge from anions to cations, so they compare only between sites with like neighbours, and to about 0.03 electron. A positive imbalance makes Vzz more positive, but uneven p orbitals, which aren't counted, often outweigh it.", "The isomer shift is against Ir metal, from the density at the nucleus by a straight line that is fitted to the measured shifts of 7 sites. So few sites make the known error itself unsure, and five of them are complex ions, which we calculated in salts of our own choice.", "The remaining notes are on the crystal's structure and ground state.", "The magnetic order is undecided, since the lowest states are too close to rank with confidence.", "The gap depends on the order: in r²SCAN and on the same k-points, another state, with opposed spins and no net moment, has a gap that is 0.19 eV wider.", "Without a U, the gap in r²SCAN of a compound with moments on an open d shell can be several times too narrow.", "We don't give the band gap with spin–orbit coupling, which is in doubt."]}, "run_times": {"this_property": ["r²SCAN single point with electric field gradients (20 atoms, 192 k-points, spin-polarised): 5.6 min on 4 vCPUs (Intel Xeon).", "r²SCAN single point (20 atoms, 192 k-points, spin-polarised): 69 s on 16 vCPUs (AMD EPYC).", "Together these used 41 vCPU-minutes."]}}